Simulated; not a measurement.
{"formula": "TlVO2F2", "space_group": "P2_1/m", "property": "refractive index and optical absorption", "method": {"name": "r²SCAN by independent particles, moved to HSE06's gap, without excitons, local fields, phonons or spin–orbit coupling", "program": "dft", "known_error": "In our tests on 54 crystals with direct gaps over 1.2 eV, it missed the refractive index measured below the gap by 3% on average, while Abbe numbers were about a quarter too high, and absorption near the edge was often only half the measured."}, "notes": ["If p, d or f levels of Tl form a band edge, spin–orbit coupling mixes them, which can brighten a weak or forbidden transition, though not one that parity forbids, and can shrink the spread between polarisations.", "The onsets share the error of HSE06's gap. In our tests on 25 oxides of early transition metals to which it gave 2 to 4 eV, HSE06 missed the measured gap, mostly an edge of absorption, by 0.4 eV on average, and was usually too wide.", "In our tests on five halides of Tl or Pb, HSE06's gap with the coupling was 0.4 to 1.0 eV narrower than the measured one.", "Coordinates of k are in the reciprocal axes of the conventional cell.", "The remaining notes are on the crystal's structure and ground state.", "The gap in r²SCAN is typically 20 to 30% too narrow, by our tests."], "values": {"refractive_index_at_long_wavelengths": 2.05, "electronic_permittivity": 4.21, "refractive_index_at_589_nm": 2.15, "refractive_index_at_589_nm_by_polarisation": {"at 32° from a": 1.92, "at 48° from c": 2.13, "along b": 2.39}, "birefringence_at_long_wavelengths": 0.366, "birefringence_at_589_nm": 0.474, "abbe_number": 13, "onset_of_direct_absorption_at_1_per_μm_eV": 3.47, "onset_above_band_gap_eV": 0.65, "onset_of_direct_absorption_at_10_per_μm_eV": 3.55, "direct_absorption_at_589_nm_per_μm": 0, "efficiency_of_an_ideal_solar_cell_0.5_μm_thick_by_direct_absorption_percent": 1.1}, "structure": {"cell": {"a": 7.017, "b": 3.536, "c": 8.048, "beta": 105.28}, "sites": [["Tl", "2e", 0.1225, 0.25, 0.2631], ["V", "2e", 0.3681, 0.25, 0.8278], ["O", "2e", 0.2157, 0.25, 0.642], ["O", "2e", 0.588, 0.25, 0.1139], ["F", "2e", 0.1695, 0.25, 0.9475], ["F", "2e", 0.6006, 0.25, 0.7574]], "relaxed_in": "r²SCAN", "starting_structure": "a calculated one, made by putting other elements into a structure from the Materials Project or the Crystallography Open Database and relaxing it with the learned potential PET-OMat"}, "ground_state": {"method": "r²SCAN", "program": "dft", "energy_above_hull_meV_per_atom": 19, "magnetic_order": "none"}, "notes_on_the_results": {"notes": ["Every transition is moved up by 0.98 eV, which makes the least direct gap 3.40 eV, as in HSE06. The band gap in HSE06 is 2.82 eV, and without phonons nothing is absorbed between the two.", "The transition across r²SCAN's least direct gap, at the zone-boundary point k = (0.5, 0, −0.5), is forbidden or nearly so: its Kane energy 2|p|²/m is under 0.01 eV. The first transition at that point whose mean Kane energy is 1 eV or more lies 0.15 eV higher.", "Some polarisation reaches 1 per μm at 3.45 eV, and at 3.98 eV all of them do, a spread of 0.53 eV. The first polarisation lies along b and the last at 5° from c, 90° apart.", "Up to 10 eV, the mean ε₂, smoothed by 0.1 eV, has 6 peaks, of which the lowest in energy and the most prominent are 3.7 at 4.2 eV, 4.2 at 4.7 eV, 4.7 at 7.9 eV and 4.8 at 9.5 eV.", "Sunlight (AM1.5G) offers 2.9 mA/cm² above the band gap of 2.82 eV, of which a film 500 nm thick on a mirror, with no reflection at its front, absorbs 0.5 by direct transitions. With only the radiative loss of a perfect absorber with that gap, a film's efficiency would be 1.1%. With so indirect a gap a real film also absorbs with a phonon's help, as silicon does, and could be far more efficient.", "The remaining notes are on the crystal's structure and ground state.", "Another structure of this formula, one built by analogy with a form of LiVO₂F₂, in space group P2_1/c, lies 13 meV per atom below the crystal."]}, "run_times": {"this_property": ["HSE06 single point with band energies (12 atoms, 48 k-points, bands at 5 k-points): 20 s on 16 vCPUs (AMD EPYC).", "r²SCAN single point with independent-particle optics (12 atoms, 80 k-points, 102 bands, k·p interpolation between the k-points): 51 s on 4 vCPUs (AMD EPYC).", "r²SCAN single point with independent-particle optics (12 atoms, 80 k-points, 1 k-point for the optics, 29 empty bands): 15 s on 4 vCPUs (AMD EPYC).", "Together these used 9.7 vCPU-minutes."]}}